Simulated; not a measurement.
{"material": "amorphous Sc₀.₉Ta₀.₁O₁.₆ on GaN", "family": "amorphous insulators on GaN and silicon carbide", "design": {"channel": "GaN", "host": "Sc", "guest": "Ta", "share": 0.1, "nitrogen": 0}, "what": "one cell of amorphous Sc₀.₉Ta₀.₁O₁.₆", "formula": "Sc36Ta4O64", "method": "Quenched from the melt with the learned potential PET-MAD, which also gave the vibrations, and relaxed with its cell in r²SCAN (our DFT code). The gap with vibrations is from one snapshot, so its difference from the gap at rest is noisy. A gap is at Γ. It passes over one filled level for every 20 anions, and up to as many empty ones that are spread over fewer than ten atoms. Our DFT code is version 0.2.0, and VASP is version 6.6.1, in our patched build r10. PET-MAD gives forces in two ways, as the gradient of its energy and by a quicker direct prediction, which needn't agree with it. This cell was quenched with the gradient, and the glasses in the method's own check against measurements with the direct forces. The optical permittivity is from r²SCAN in VASP.", "check_against_measurements": {"summary": "Barriers for holes were compared with 18 photoemission values from three groups, mostly of simple oxides on GaN. A change of insulator within one group's values was 0.63 eV off, against 1.03 eV for predicting no change, but among the metal oxides alone it was hardly better than predicting no change. Barriers for electrons failed the same check (1.6 eV off, no better than no change), and oxynitrides, the interface's own dipole and the other properties are unchecked.", "properties": {"barrier for holes": {"bar": "missed, with an error in a change of 0.63 eV, where 0.5 was allowed and predicting no change gives 1.03", "least_change_taken_as_resolved": "0.65 eV"}}, "failed": {"barrier for electrons": "an error in a change of 1.63 eV, against a bar of 0.50 and 1.60 for predicting no change"}}, "known_limit": "Against 12 measured cases on GaN and SiC, ten of this method's conduction edges were within about 0.8 eV, as often high as low. MgO's was about 3 eV too low, and that of an oxide of Al and Ti 1.5 eV too high. So a change in the barrier for electrons between insulators was no better than predicting none.", "caveats": ["By our own rule, a cell is partly crystallised if its cations' strongest Bragg peak is over half a perfect crystal's. Glassy ones have 0.15 to 0.4 of it, and some lie between.", "The hybrid's gaps of these glasses can miss those of real films by about 2 eV either way. Silica's is 9.9 eV against a measured 8.9 (Afanas'ev and Stesmans, 2000), and MgO's barriers on GaN are 2.3 eV for holes and 0.1 for electrons, against a measured 1.2 and 2.8 (Supardan and colleagues, 2019)."], "quench_ps": 14.4, "partly_crystallised": false, "density_g_cm3": 4.267, "optical_permittivity_zz": 4.257, "gap_ev": {"r2scan": 4.111, "hse06": 5.242, "dielectric_dependent_pbe0": 5.865, "dielectric_dependent_pbe0_with_vibrations": 5.737}, "cations": {"Sc": {"anions_around": 6.028, "median_bond_angstrom": 2.113}, "Ta": {"anions_around": 6.0, "median_bond_angstrom": 1.989}}, "largest_force_left_ev_angstrom": 0.031, "structure_from_learned_potential": {"lattice_angstrom": [[10.945, 0.0, 0.0], [0.0, 10.945, 0.0], [0.0, 0.0, 10.945]], "sites_fractional": [["O", 0.4355, 0.4863, 0.4077], ["Sc", 0.103, 0.3625, 0.316], ["Sc", 0.5429, 0.7833, 0.7379], ["O", 0.3669, 0.3974, 0.0279], ["Sc", 0.5956, 0.1333, 0.2686], ["O", 0.2114, 0.7667, 0.0726], ["O", 0.2188, 0.2264, 0.9278], ["Sc", 0.1848, 0.3883, 0.0264], ["O", 0.4696, 0.2323, 0.8869], ["O", 0.7825, 0.093, 0.8289], ["Sc", 0.0764, 0.0989, 0.1753], ["O", 0.6416, 0.4262, 0.5324], ["O", 0.6043, 0.0411, 0.9787], ["O", 0.3708, 0.0852, 0.5086], ["Sc", 0.029, 0.5672, 0.5333], ["Sc", 0.5618, 0.3741, 0.9992], ["O", 0.1692, 0.7809, 0.8132], ["O", 0.2705, 0.2788, 0.3843], ["Sc", 0.8598, 0.1326, 0.3617], ["O", 0.0573, 0.6054, 0.7107], ["O", 0.8867, 0.4426, 0.7631], ["Sc", 0.8375, 0.8798, 0.2076], ["O", 0.2559, 0.8733, 0.5491], ["Ta", 0.0158, 0.5229, 0.8627], ["O", 0.647, 0.7645, 0.8918], ["O", 0.9949, 0.2006, 0.7618], ["O", 0.4213, 0.4108, 0.6693], ["O", 0.4972, 0.9858, 0.3204], ["O", 0.7326, 0.2675, 0.0211], ["O", 0.9696, 0.2386, 0.2594], ["Sc", 0.0906, 0.0947, 0.8901], ["Sc", 0.5927, 0.1288, 0.7912], ["Sc", 0.5414, 0.004, 0.5245], ["O", 0.6442, 0.5994, 0.3471], ["O", 0.2278, 0.4945, 0.2331], ["O", 0.2477, 0.23, 0.6576], ["O", 0.7743, 0.7998, 0.3571], ["Sc", 0.394, 0.28, 0.5341], ["O", 0.6469, 0.6369, 0.6572], ["Sc", 0.7567, 0.7469, 0.5356], ["Ta", 0.6071, 0.4314, 0.3471], ["O", 0.404, 0.6847, 0.6644], ["O", 0.5465, 0.1801, 0.6163], ["O", 0.1862, 0.2581, 0.1661], ["O", 0.9041, 0.6643, 0.8871], ["Sc", 0.8971, 0.0387, 0.6827], ["Sc", 0.2978, 0.6128, 0.3558], ["O", 0.6504, 0.5029, 0.9058], ["Sc", 0.9768, 0.7847, 0.748], ["Sc", 0.3394, 0.1108, 0.3316], ["Sc", 0.86, 0.3696, 0.1435], ["O", 0.9494, 0.1357, 0.0162], ["Sc", 0.8573, 0.2806, 0.8579], ["Sc", 0.0878, 0.6458, 0.1685], ["O", 0.3851, 0.943, 0.0672], ["Sc", 0.6978, 0.2523, 0.55], ["O", 0.2715, 0.0135, 0.8301], ["O", 0.5437, 0.413, 0.1844], ["Sc", 0.2539, 0.0309, 0.6397], ["Sc", 0.7099, 0.4794, 0.7333], ["O", 0.9641, 0.9881, 0.3023], ["O", 0.7691, 0.5243, 0.1351], ["O", 0.4111, 0.7367, 0.2806], ["O", 0.8303, 0.8664, 0.6544], ["Sc", 0.3672, 0.3557, 0.2227], ["Sc", 0.3551, 0.127, 0.0066], ["O", 0.6861, 0.0934, 0.433], ["O", 0.4147, 0.8009, 0.8871], ["Sc", 0.0639, 0.2394, 0.5958], ["O", 0.4284, 0.1785, 0.1715], ["O", 0.0864, 0.0554, 0.5559], ["Sc", 0.832, 0.615, 0.292], ["Sc", 0.3161, 0.3298, 0.7998], ["Ta", 0.2618, 0.8618, 0.933], ["Sc", 0.5802, 0.7913, 0.3204], ["Sc", 0.7495, 0.6588, 0.9989], ["Sc", 0.1032, 0.894, 0.4395], ["O", 0.5419, 0.9664, 0.7126], ["O", 0.1029, 0.5616, 0.0106], ["O", 0.1636, 0.0052, 0.0377], ["O", 0.924, 0.7248, 0.1719], ["Sc", 0.4881, 0.5513, 0.5804], ["O", 0.0398, 0.7727, 0.561], ["O", 0.1681, 0.4335, 0.8332], ["Sc", 0.2269, 0.718, 0.6417], ["O", 0.8309, 0.9113, 0.0214], ["O", 0.862, 0.6021, 0.4776], ["O", 0.0488, 0.3855, 0.4921], ["O", 0.7428, 0.3193, 0.3218], ["Sc", 0.2913, 0.8556, 0.2111], ["O", 0.8763, 0.1798, 0.5445], ["O", 0.9601, 0.3853, 0.9805], ["O", 0.7056, 0.2934, 0.7406], ["O", 0.1638, 0.7484, 0.3125], ["Ta", 0.7793, 0.0693, 0.011], ["O", 0.6535, 0.7899, 0.1436], ["O", 0.9822, 0.4953, 0.253], ["Sc", 0.5524, 0.8661, 0.0093], ["O", 0.2156, 0.5878, 0.5117], ["O", 0.511, 0.2653, 0.3779], ["O", 0.5842, 0.8223, 0.5078], ["O", 0.2047, 0.0019, 0.2928], ["O", 0.7564, 0.0701, 0.1936], ["O", 0.0116, 0.9578, 0.7941]]}, "structure_after_r2scan": {"lattice_angstrom": [[11.025, 0.128, -0.003], [0.128, 10.995, -0.006], [-0.003, -0.006, 10.808]], "sites_fractional": [["O", 0.4376, 0.49, 0.4017], ["Sc", 0.1049, 0.3617, 0.3165], ["Sc", 0.5405, 0.7857, 0.7332], ["O", 0.3634, 0.3948, 0.0256], ["Sc", 0.5974, 0.1357, 0.2678], ["O", 0.2182, 0.7568, 0.0714], ["O", 0.223, 0.2189, 0.9298], ["Sc", 0.1825, 0.3822, 0.0264], ["O", 0.4704, 0.2333, 0.8844], ["O", 0.7819, 0.0936, 0.8272], ["Sc", 0.0756, 0.0972, 0.1767], ["O", 0.6412, 0.4291, 0.5323], ["O", 0.6029, 0.0446, 0.9822], ["O", 0.3727, 0.0866, 0.5049], ["Sc", 0.0331, 0.5676, 0.5327], ["Sc", 0.5634, 0.3747, 0.9955], ["O", 0.1692, 0.7769, 0.8141], ["O", 0.2777, 0.2808, 0.3798], ["Sc", 0.86, 0.134, 0.3624], ["O", 0.0555, 0.6039, 0.712], ["O", 0.8871, 0.438, 0.7599], ["Sc", 0.8388, 0.8802, 0.2101], ["O", 0.2569, 0.8748, 0.5465], ["Ta", 0.0115, 0.5187, 0.862], ["O", 0.6466, 0.767, 0.889], ["O", 0.994, 0.1966, 0.766], ["O", 0.4162, 0.4103, 0.6671], ["O", 0.5028, 0.9889, 0.3196], ["O", 0.7308, 0.2677, 0.0219], ["O", 0.9709, 0.2389, 0.2634], ["Sc", 0.0917, 0.0909, 0.892], ["Sc", 0.5943, 0.1299, 0.79], ["Sc", 0.5436, 0.0084, 0.5234], ["O", 0.6444, 0.6029, 0.3505], ["O", 0.2265, 0.4938, 0.2331], ["O", 0.2475, 0.2277, 0.6565], ["O", 0.7718, 0.8006, 0.3573], ["Sc", 0.3941, 0.2784, 0.5325], ["O", 0.6446, 0.6377, 0.6562], ["Sc", 0.7552, 0.7477, 0.5382], ["Ta", 0.6098, 0.4356, 0.3436], ["O", 0.4045, 0.687, 0.6606], ["O", 0.547, 0.182, 0.6151], ["O", 0.183, 0.2536, 0.1666], ["O", 0.8993, 0.6607, 0.8867], ["Sc", 0.9005, 0.0374, 0.6817], ["Sc", 0.298, 0.6149, 0.3534], ["O", 0.6521, 0.5047, 0.9066], ["Sc", 0.9766, 0.7838, 0.7509], ["Sc", 0.3399, 0.1096, 0.3259], ["Sc", 0.8593, 0.3685, 0.147], ["O", 0.9468, 0.1341, 0.0178], ["Sc", 0.855, 0.2796, 0.8588], ["Sc", 0.0879, 0.6437, 0.1679], ["O", 0.3821, 0.9449, 0.0685], ["Sc", 0.6961, 0.2545, 0.5489], ["O", 0.2675, 0.0096, 0.829], ["O", 0.5444, 0.4146, 0.1799], ["Sc", 0.2563, 0.0319, 0.6376], ["Sc", 0.7116, 0.4809, 0.7309], ["O", 0.9646, 0.9869, 0.3059], ["O", 0.7679, 0.5241, 0.1408], ["O", 0.4093, 0.7417, 0.2846], ["O", 0.8329, 0.8669, 0.6545], ["Sc", 0.3706, 0.3596, 0.222], ["Sc", 0.3666, 0.1266, 0.0032], ["O", 0.6882, 0.0956, 0.434], ["O", 0.4152, 0.802, 0.8864], ["Sc", 0.0618, 0.2401, 0.6007], ["O", 0.431, 0.1815, 0.171], ["O", 0.0858, 0.0564, 0.5592], ["Sc", 0.8331, 0.6164, 0.294], ["Sc", 0.3145, 0.3281, 0.799], ["Ta", 0.2606, 0.8585, 0.9329], ["Sc", 0.5781, 0.7938, 0.3206], ["Sc", 0.7453, 0.6589, 0.9992], ["Sc", 0.1028, 0.8959, 0.4403], ["O", 0.5373, 0.9705, 0.7144], ["O", 0.0996, 0.5562, 0.01], ["O", 0.1533, 0.9905, 0.0397], ["O", 0.9235, 0.7238, 0.1724], ["Sc", 0.4861, 0.55, 0.5797], ["O", 0.0452, 0.774, 0.5634], ["O", 0.1609, 0.4235, 0.8313], ["Sc", 0.2269, 0.7206, 0.6399], ["O", 0.8294, 0.9107, 0.021], ["O", 0.865, 0.6059, 0.4815], ["O", 0.0555, 0.3861, 0.4953], ["O", 0.7447, 0.3202, 0.3209], ["Sc", 0.2859, 0.8544, 0.21], ["O", 0.8762, 0.1828, 0.5462], ["O", 0.9562, 0.3832, 0.9826], ["O", 0.7026, 0.2965, 0.7423], ["O", 0.1617, 0.7502, 0.3114], ["Ta", 0.7798, 0.069, 0.0106], ["O", 0.652, 0.7881, 0.1417], ["O", 0.9837, 0.4961, 0.2559], ["Sc", 0.5515, 0.8689, 0.0077], ["O", 0.2175, 0.5888, 0.5108], ["O", 0.5183, 0.2711, 0.3785], ["O", 0.585, 0.8269, 0.5114], ["O", 0.2044, 0.0036, 0.2944], ["O", 0.7585, 0.0705, 0.1954], ["O", 0.012, 0.9555, 0.7959]]}, "run_times": ["r²SCAN and HSE06 on the channel's crystal in our DFT code (4 atoms): 11 s on 16 vCPUs (Intel Xeon).", "melt and quench of the insulator on the channel with PET-MAD, 10 runs (286 atoms): 874 to 1,644 s each on 16 vCPUs (AMD EPYC, Intel Xeon).", "r²SCAN relaxation of the stack in our DFT code, 10 runs (376 atoms): 306 to 692 s each on 16 vCPUs (AMD EPYC, Intel Xeon).", "melt, quench and vibrations of the glass with PET-MAD, on its energy's gradient, 6 runs (104 atoms): 2,960 to 3,583 s each on 4 vCPUs (AMD EPYC).", "r²SCAN relaxation of the glass in our DFT code, 6 runs (104 atoms): 109 to 654 s each on 16 vCPUs (AMD EPYC, Intel Xeon).", "levels of the glass in our DFT code, once with HSE06 and twice with dielectric-dependent PBE0, 6 runs (104 atoms): 210 to 414 s each on 16 vCPUs (AMD EPYC)."]}